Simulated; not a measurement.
{"material": "amorphous Ti₀.₇Hf₀.₃O₁.₇₁N₀.₁₉ on InGaP₂", "family": "amorphous insulators on silicon, germanium and other cubic channels", "design": {"channel": "InGaP2", "host": "Ti", "guest": "Hf", "share": 0.3, "nitrogen": 0.1}, "what": "one periodic stack of amorphous Ti₀.₇Hf₀.₃O₁.₇₁N₀.₁₉ and InGaP₂(001), with two interfaces", "formula": "Ga24Hf14In24Ti32N10O89P40", "method": "A stack is periodic, with two abrupt interfaces on InGaP₂(001), and has no native oxide, interlayer, hydrogen or fixed charge. Both of the channel's faces end in Ga and In. The insulator has just enough extra anions to take the electrons of the faces' cut bonds. The channel is an unstrained, ordered cell of eight atoms, and not a random alloy. The insulator was melted and quenched between the faces by the learned potential PET-MAD, with every mass set to 25 u, under restraints that keep the channel whole, its back bonds free of anions, the anions apart and the film unpolarised. Then r²SCAN relaxed it for up to about eight steps at one k-point, with the channel's inner planes held, and lined up the two sides by the potentials at their atoms. The insulator's edges are medians over 6 cells of the glass alone, which PET-MAD quenched and r²SCAN relaxed. They are from PBE0 with 1/ε∞ of exact exchange, in one snapshot of PET-MAD's zero-point and 300 K vibrations. The channel's edges are HSE06's at r²SCAN's lattice, with the valence edge raised as spin–orbit coupling raises r²SCAN's. The code is our DFT code, but for the channel's lattice and spin–orbit shift and the glass's ε∞, which are VASP's.", "check_against_measurements": {"summary": "This method failed its check, against internal photoemission from one group on 12 channels and photoemission from seven groups on silicon. Between channels, a change in the insulator's conduction edge over the channel's valence edge was 0.68 eV off (root mean square), where 0.5 was allowed and predicting no change gives 0.70. A change of insulator was 0.69 eV off for electrons, against 0.64, and 0.87 for holes, against 0.92. Without silica, both were about twice as far off as predicting no change. Against internal photoemission, the conduction edges of insulators other than silica lay 0.5 eV too low on silicon, on average, and 0.5 eV too high on germanium. Barriers for holes were 0.7 eV too high on average, and Al₂O₃'s and HfO₂'s on silicon 0.9 to 2.3 eV too high. Nine of the alloy channels weren't compared, SiGe among them. The channel's gap, which the barrier for electrons subtracts, is unchecked, as are the density, the permittivity and the bonds.", "properties": {}}, "caveats": ["The potential feels no long-range field, and it sets where the ions near the interface end up, and so the interface's dipole. Melting eight pairs again in r²SCAN moved their mean barriers by up to 0.7 eV, and the standard errors leave that out.", "A stack has a gap if r²SCAN gives it over 0.3 eV at its one k-point. The others are averaged in, and the mean is unsound if they are the majority.", "By our own rule, a cell is partly crystallised if its cations' strongest Bragg peak is over half a perfect crystal's. Glassy ones have 0.15 to 0.4 of it, and some lie between.", "The hybrid's gaps of these glasses can miss those of real films by about 2 eV either way. Silica's is 9.9 eV against a measured 8.9 (Afanas'ev and Stesmans, 2000)."], "this_stack": {"electron_barrier_ev": 0.542, "hole_barrier_ev": 1.961, "r2scan_gap_at_one_k_point_ev": 1.478}, "mean_of_all_stacks": {"electron_barrier_ev": 0.681, "hole_barrier_ev": 1.821, "percent_with_a_gap": 100.0}, "partly_crystallised": false, "strongest_bragg_peak_of_the_cations": 0.234, "mean_atom_of_the_channel_faces": {"bonds_to_insulator_anions": 2.188, "bonds_to_insulator_cations": 0.188, "bonds_along_the_face": 0.0, "share_with_under_four_bonds": 0.062}, "largest_force_left_ev_angstrom": 0.109, "quench_ps": 14.1, "structure_from_learned_potential": {"lattice_angstrom": [[11.355, 0.0, 0.0], [0.0, 11.355, 0.0], [0.0, 0.0, 30.874]], "sites_fractional": [["Ga", 0.0036, 0.9993, 0.4548], ["In", 0.2233, 0.2262, 0.453], ["Ga", 0.0175, 0.518, 0.4518], ["In", 0.2352, 0.7408, 0.4502], ["Ga", 0.4912, 0.0297, 0.4659], ["In", 0.7259, 0.237, 0.4783], ["Ga", 0.5548, 0.5384, 0.4654], ["In", 0.7878, 0.7883, 0.4623], ["P", 0.1194, 0.3768, 0.4101], ["P", 0.3865, 0.1296, 0.4111], ["P", 0.1133, 0.8762, 0.4075], ["P", 0.4047, 0.6295, 0.4178], ["P", 0.6264, 0.3776, 0.4219], ["P", 0.8797, 0.1385, 0.4202], ["P", 0.6154, 0.889, 0.4214], ["P", 0.8902, 0.64, 0.4121], ["Ga", 0.9955, 0.2502, 0.3684], ["In", 0.2545, 0.0029, 0.3658], ["Ga", 0.001, 0.7509, 0.3642], ["In", 0.2633, 0.5056, 0.3687], ["Ga", 0.5054, 0.2584, 0.3697], ["In", 0.7517, 0.0069, 0.3711], ["Ga", 0.5098, 0.7589, 0.3704], ["In", 0.7529, 0.5024, 0.3703], ["P", 0.1144, 0.125, 0.3218], ["P", 0.3856, 0.375, 0.3218], ["P", 0.1144, 0.625, 0.3218], ["P", 0.3856, 0.875, 0.3218], ["P", 0.6144, 0.125, 0.3218], ["P", 0.8856, 0.375, 0.3218], ["P", 0.6144, 0.625, 0.3218], ["P", 0.8856, 0.875, 0.3218], ["Ga", 0.0, 0.0, 0.2758], ["In", 0.25, 0.25, 0.2758], ["Ga", 0.0, 0.5, 0.2758], ["In", 0.25, 0.75, 0.2758], ["Ga", 0.5, 0.0, 0.2758], ["In", 0.75, 0.25, 0.2758], ["Ga", 0.5, 0.5, 0.2758], ["In", 0.75, 0.75, 0.2758], ["P", 0.1144, 0.375, 0.2299], ["P", 0.3856, 0.125, 0.2299], ["P", 0.1144, 0.875, 0.2299], ["P", 0.3856, 0.625, 0.2299], ["P", 0.6144, 0.375, 0.2299], ["P", 0.8856, 0.125, 0.2299], ["P", 0.6144, 0.875, 0.2299], ["P", 0.8856, 0.625, 0.2299], ["Ga", 0.0, 0.25, 0.1839], ["In", 0.25, 0.0, 0.1839], ["Ga", 0.0, 0.75, 0.1839], ["In", 0.25, 0.5, 0.1839], ["Ga", 0.5, 0.25, 0.1839], ["In", 0.75, 0.0, 0.1839], ["Ga", 0.5, 0.75, 0.1839], ["In", 0.75, 0.5, 0.1839], ["P", 0.1144, 0.125, 0.1379], ["P", 0.3856, 0.375, 0.1379], ["P", 0.1144, 0.625, 0.1379], ["P", 0.3856, 0.875, 0.1379], ["P", 0.6144, 0.125, 0.1379], ["P", 0.8856, 0.375, 0.1379], ["P", 0.6144, 0.625, 0.1379], ["P", 0.8856, 0.875, 0.1379], ["Ga", 0.9995, 0.9992, 0.0915], ["In", 0.2549, 0.2413, 0.092], ["Ga", 0.0049, 0.4939, 0.094], ["In", 0.2579, 0.7453, 0.0903], ["Ga", 0.5024, 0.9952, 0.0911], ["In", 0.7486, 0.251, 0.0916], ["Ga", 0.5048, 0.497, 0.0915], ["In", 0.753, 0.7494, 0.0905], ["P", 0.1124, 0.3631, 0.048], ["P", 0.3791, 0.1075, 0.0458], ["P", 0.1177, 0.8721, 0.045], ["P", 0.3975, 0.6172, 0.0422], ["P", 0.6172, 0.3777, 0.0444], ["P", 0.8802, 0.1211, 0.0461], ["P", 0.6213, 0.8742, 0.042], ["P", 0.8897, 0.6137, 0.0493], ["Ga", 0.9789, 0.2576, 0.0017], ["In", 0.2599, 0.9662, 0.9918], ["Ga", 0.0313, 0.7114, 0.0077], ["In", 0.2426, 0.4956, 0.0052], ["Ga", 0.4956, 0.2431, 0.0069], ["In", 0.7293, 0.0236, 0.9947], ["Ga", 0.5271, 0.7316, 0.9951], ["In", 0.7702, 0.4923, 0.9973], ["Ti", 0.6834, 0.94, 0.8682], ["O", 0.7874, 0.603, 0.7682], ["O", 0.8681, 0.345, 0.9711], ["O", 0.5051, 0.979, 0.588], ["O", 0.8623, 0.9812, 0.7028], ["Ti", 0.9501, 0.3751, 0.5398], ["O", 0.7049, 0.1139, 0.8619], ["O", 0.8815, 0.0984, 0.5963], ["Hf", 0.3994, 0.8467, 0.8124], ["O", 0.038, 0.4217, 0.9036], ["Hf", 0.3662, 0.8064, 0.685], ["O", 0.2399, 0.4499, 0.5239], ["Ti", 0.9794, 0.91, 0.9316], ["O", 0.7307, 0.3741, 0.63], ["O", 0.5848, 0.4781, 0.781], ["O", 0.9531, 0.3199, 0.608], ["O", 0.5942, 0.2481, 0.7991], ["O", 0.1048, 0.2229, 0.6578], ["O", 0.0944, 0.7212, 0.576], ["O", 0.6815, 0.642, 0.484], ["Ti", 0.7445, 0.5297, 0.6311], ["Ti", 0.6172, 0.1734, 0.9117], ["Hf", 0.502, 0.0824, 0.6451], ["Ti", 0.2999, 0.3197, 0.7466], ["O", 0.7828, 0.9265, 0.8202], ["O", 0.369, 0.2102, 0.6524], ["O", 0.1416, 0.928, 0.9368], ["O", 0.122, 0.6165, 0.48], ["O", 0.2296, 0.1471, 0.5845], ["O", 0.7432, 0.5189, 0.6947], ["O", 0.2238, 0.8621, 0.8191], ["O", 0.6093, 0.9927, 0.9221], ["O", 0.9237, 0.2353, 0.8725], ["O", 0.2452, 0.1675, 0.7262], ["O", 0.953, 0.854, 0.7801], ["Ti", 0.9432, 0.6446, 0.5771], ["O", 0.3814, 0.3002, 0.967], ["O", 0.3436, 0.9881, 0.6693], ["Ti", 0.4628, 0.1746, 0.822], ["O", 0.9665, 0.8294, 0.6302], ["Ti", 0.1942, 0.6104, 0.54], ["O", 0.5827, 0.7677, 0.559], ["O", 0.1887, 0.7925, 0.6597], ["O", 0.2697, 0.9068, 0.5815], ["N", 0.5682, 0.9324, 0.6735], ["O", 0.1374, 0.6997, 0.8844], ["Hf", 0.0285, 0.5984, 0.9202], ["O", 0.6558, 0.6036, 0.8591], ["N", 0.5731, 0.14, 0.5], ["O", 0.4215, 0.4981, 0.6446], ["O", 0.3033, 0.2064, 0.5126], ["Ti", 0.8304, 0.8607, 0.6654], ["O", 0.9104, 0.6021, 0.633], ["O", 0.6823, 0.3174, 0.9124], ["O", 0.0312, 0.521, 0.5547], ["O", 0.2615, 0.4763, 0.7699], ["O", 0.3987, 0.8479, 0.9771], ["Ti", 0.1719, 0.5516, 0.7264], ["O", 0.0999, 0.703, 0.7322], ["O", 0.8008, 0.5393, 0.5672], ["O", 0.1375, 0.0679, 0.4794], ["N", 0.4387, 0.376, 0.7247], ["Ti", 0.672, 0.631, 0.545], ["N", 0.4725, 0.1941, 0.8837], ["O", 0.9425, 0.3716, 0.6919], ["O", 0.3896, 0.9572, 0.5082], ["O", 0.5397, 0.6618, 0.719], ["O", 0.7551, 0.9102, 0.6126], ["Ti", 0.2381, 0.1167, 0.6726], ["Hf", 0.0504, 0.1535, 0.5993], ["Hf", 0.7895, 0.211, 0.8135], ["O", 0.4172, 0.6778, 0.8034], ["O", 0.0596, 0.9852, 0.5619], ["Hf", 0.5977, 0.3035, 0.7384], ["O", 0.2735, 0.7518, 0.5145], ["N", 0.7991, 0.2836, 0.5406], ["O", 0.3099, 0.6416, 0.7136], ["Ti", 0.8619, 0.452, 0.7297], ["Ti", 0.4539, 0.5128, 0.5829], ["N", 0.3412, 0.6232, 0.5718], ["Ti", 0.0294, 0.7026, 0.6721], ["Ti", 0.3447, 0.1996, 0.9218], ["O", 0.3498, 0.862, 0.8839], ["O", 0.9601, 0.7621, 0.9538], ["O", 0.556, 0.8687, 0.851], ["O", 0.7766, 0.3313, 0.7561], ["Ti", 0.6965, 0.6899, 0.7173], ["O", 0.4413, 0.7738, 0.628], ["O", 0.9164, 0.9032, 0.4913], ["O", 0.5553, 0.7674, 0.9329], ["O", 0.5428, 0.5231, 0.526], ["Ti", 0.0679, 0.2598, 0.9007], ["Hf", 0.4005, 0.7988, 0.56], ["O", 0.7108, 0.0806, 0.767], ["O", 0.067, 0.2064, 0.9549], ["Ti", 0.2515, 0.3182, 0.5544], ["Hf", 0.2401, 0.0389, 0.5332], ["Ti", 0.9053, 0.8268, 0.8376], ["O", 0.6124, 0.1628, 0.9746], ["O", 0.1945, 0.3908, 0.6113], ["Hf", 0.7064, 0.6728, 0.9146], ["N", 0.7046, 0.733, 0.6586], ["O", 0.0744, 0.2667, 0.5426], ["Hf", 0.8414, 0.383, 0.9041], ["Hf", 0.5757, 0.9777, 0.7387], ["O", 0.2174, 0.223, 0.886], ["O", 0.8375, 0.7511, 0.5494], ["O", 0.7889, 0.3951, 0.8374], ["O", 0.8701, 0.0063, 0.9511], ["Ti", 0.8492, 0.9898, 0.7627], ["O", 0.5625, 0.1521, 0.7058], ["O", 0.0944, 0.5521, 0.6707], ["O", 0.3442, 0.2544, 0.8002], ["N", 0.116, 0.5969, 0.9757], ["O", 0.931, 0.4151, 0.4845], ["Ti", 0.7867, 0.2443, 0.597], ["O", 0.6929, 0.8449, 0.7439], ["O", 0.79, 0.821, 0.8914], ["O", 0.7366, 0.9936, 0.5327], ["O", 0.3618, 0.0498, 0.9415], ["O", 0.2122, 0.393, 0.6956], ["N", 0.8939, 0.732, 0.7063], ["O", 0.6065, 0.5723, 0.602], ["Ti", 0.3322, 0.3754, 0.6475], ["Ti", 0.1334, 0.8793, 0.6126], ["O", 0.3961, 0.3562, 0.5834], ["Ti", 0.4619, 0.8995, 0.9245], ["O", 0.0152, 0.9064, 0.8712], ["Hf", 0.4326, 0.5625, 0.7559], ["Ti", 0.9537, 0.6875, 0.7622], ["Ti", 0.6056, 0.8317, 0.6262], ["O", 0.6508, 0.6229, 0.9767], ["O", 0.1151, 0.0156, 0.6437], ["Ti", 0.1835, 0.8464, 0.8753], ["Ti", 0.7083, 0.5226, 0.8135], ["Hf", 0.8765, 0.93, 0.5605], ["O", 0.9188, 0.1165, 0.788], ["O", 0.927, 0.6751, 0.8283], ["O", 0.0008, 0.5201, 0.7546], ["N", 0.8429, 0.5564, 0.9248], ["O", 0.4245, 0.8673, 0.7447], ["O", 0.634, 0.1617, 0.6034], ["Ti", 0.609, 0.0684, 0.5521], ["O", 0.4712, 0.0275, 0.7976], ["Ti", 0.064, 0.3805, 0.6522]]}, "structure_after_r2scan": {"lattice_angstrom": [[11.355, 0.0, 0.0], [0.0, 11.355, 0.0], [0.0, 0.0, 30.874]], "sites_fractional": [["Ga", 0.9956, 0.9989, 0.453], ["In", 0.216, 0.2254, 0.4529], ["Ga", 0.0077, 0.5132, 0.4506], ["In", 0.2249, 0.7372, 0.4494], ["Ga", 0.4802, 0.0243, 0.4646], ["In", 0.7148, 0.234, 0.4758], ["Ga", 0.5378, 0.5343, 0.4628], ["In", 0.7799, 0.7838, 0.4667], ["P", 0.1137, 0.3755, 0.4094], ["P", 0.3797, 0.1308, 0.4108], ["P", 0.1067, 0.8753, 0.4068], ["P", 0.396, 0.6309, 0.4161], ["P", 0.6171, 0.3757, 0.4205], ["P", 0.8731, 0.139, 0.4191], ["P", 0.6108, 0.8846, 0.4223], ["P", 0.8823, 0.6413, 0.413], ["Ga", 0.9926, 0.2477, 0.3677], ["In", 0.2516, 0.0002, 0.3658], ["Ga", 0.9965, 0.7477, 0.3642], ["In", 0.2593, 0.5029, 0.3683], ["Ga", 0.5023, 0.2557, 0.369], ["In", 0.7476, 0.0023, 0.3715], ["Ga", 0.5082, 0.7583, 0.3701], ["In", 0.7498, 0.5004, 0.3707], ["P", 0.1144, 0.125, 0.3218], ["P", 0.3856, 0.375, 0.3218], ["P", 0.1144, 0.625, 0.3218], ["P", 0.3856, 0.875, 0.3218], ["P", 0.6144, 0.125, 0.3218], ["P", 0.8856, 0.375, 0.3218], ["P", 0.6144, 0.625, 0.3218], ["P", 0.8856, 0.875, 0.3218], ["Ga", 0.0, 0.0, 0.2758], ["In", 0.25, 0.25, 0.2758], ["Ga", 0.0, 0.5, 0.2758], ["In", 0.25, 0.75, 0.2758], ["Ga", 0.5, 0.0, 0.2758], ["In", 0.75, 0.25, 0.2758], ["Ga", 0.5, 0.5, 0.2758], ["In", 0.75, 0.75, 0.2758], ["P", 0.1144, 0.375, 0.2299], ["P", 0.3856, 0.125, 0.2299], ["P", 0.1144, 0.875, 0.2299], ["P", 0.3856, 0.625, 0.2299], ["P", 0.6144, 0.375, 0.2299], ["P", 0.8856, 0.125, 0.2299], ["P", 0.6144, 0.875, 0.2299], ["P", 0.8856, 0.625, 0.2299], ["Ga", 0.0, 0.25, 0.1839], ["In", 0.25, 0.0, 0.1839], ["Ga", 0.0, 0.75, 0.1839], ["In", 0.25, 0.5, 0.1839], ["Ga", 0.5, 0.25, 0.1839], ["In", 0.75, 0.0, 0.1839], ["Ga", 0.5, 0.75, 0.1839], ["In", 0.75, 0.5, 0.1839], ["P", 0.1144, 0.125, 0.1379], ["P", 0.3856, 0.375, 0.1379], ["P", 0.1144, 0.625, 0.1379], ["P", 0.3856, 0.875, 0.1379], ["P", 0.6144, 0.125, 0.1379], ["P", 0.8856, 0.375, 0.1379], ["P", 0.6144, 0.625, 0.1379], ["P", 0.8856, 0.875, 0.1379], ["Ga", 0.999, 0.0001, 0.0922], ["In", 0.2544, 0.2427, 0.0918], ["Ga", 0.0011, 0.4976, 0.0941], ["In", 0.2556, 0.7477, 0.0902], ["Ga", 0.5006, 0.9956, 0.0905], ["In", 0.7468, 0.2533, 0.0917], ["Ga", 0.5039, 0.4966, 0.091], ["In", 0.7493, 0.7517, 0.0906], ["P", 0.1103, 0.3681, 0.0491], ["P", 0.3772, 0.1083, 0.0449], ["P", 0.113, 0.8742, 0.045], ["P", 0.3966, 0.6206, 0.0424], ["P", 0.6161, 0.3773, 0.0429], ["P", 0.8826, 0.1249, 0.0468], ["P", 0.6186, 0.8749, 0.0409], ["P", 0.8831, 0.6144, 0.0489], ["Ga", 0.9793, 0.2631, 0.0023], ["In", 0.252, 0.9716, 0.9914], ["Ga", 0.0208, 0.7179, 0.0077], ["In", 0.2334, 0.5085, 0.0074], ["Ga", 0.4965, 0.2402, 0.0052], ["In", 0.7313, 0.0294, 0.9976], ["Ga", 0.5224, 0.7337, 0.9931], ["In", 0.7661, 0.4942, 0.9947], ["Ti", 0.6663, 0.9328, 0.8638], ["O", 0.764, 0.5931, 0.7675], ["O", 0.8678, 0.3447, 0.9699], ["O", 0.4883, 0.9777, 0.5857], ["O", 0.8421, 0.9778, 0.7], ["Ti", 0.9376, 0.3678, 0.5376], ["O", 0.6952, 0.1127, 0.8584], ["O", 0.8634, 0.0944, 0.5937], ["Hf", 0.3811, 0.8477, 0.8106], ["O", 0.0385, 0.4303, 0.905], ["Hf", 0.3461, 0.7973, 0.6836], ["O", 0.2236, 0.4465, 0.525], ["Ti", 0.9692, 0.9133, 0.9309], ["O", 0.713, 0.373, 0.6272], ["O", 0.5567, 0.4706, 0.7774], ["O", 0.936, 0.3148, 0.6056], ["O", 0.5709, 0.2428, 0.7937], ["O", 0.0863, 0.2185, 0.6568], ["O", 0.0734, 0.7189, 0.5742], ["O", 0.6636, 0.6352, 0.482], ["Ti", 0.7238, 0.5285, 0.6282], ["Ti", 0.6114, 0.1704, 0.909], ["Hf", 0.4855, 0.0824, 0.6428], ["Ti", 0.2746, 0.315, 0.7452], ["O", 0.7718, 0.9264, 0.8169], ["O", 0.3491, 0.205, 0.6502], ["O", 0.1321, 0.9308, 0.9354], ["O", 0.1111, 0.6125, 0.4791], ["O", 0.2123, 0.1453, 0.5841], ["O", 0.7162, 0.5174, 0.6922], ["O", 0.2071, 0.8689, 0.8193], ["O", 0.5878, 0.9912, 0.9144], ["O", 0.9315, 0.2332, 0.8831], ["O", 0.2263, 0.1636, 0.7247], ["O", 0.9378, 0.8535, 0.7766], ["Ti", 0.9224, 0.6407, 0.5739], ["O", 0.3847, 0.2975, 0.9652], ["O", 0.3293, 0.9832, 0.6682], ["Ti", 0.4418, 0.1745, 0.8203], ["O", 0.9483, 0.8273, 0.6304], ["Ti", 0.1769, 0.6088, 0.539], ["O", 0.5637, 0.7644, 0.5561], ["O", 0.1719, 0.7879, 0.6577], ["O", 0.2521, 0.9059, 0.5802], ["N", 0.5599, 0.9349, 0.6705], ["O", 0.1254, 0.701, 0.8832], ["Hf", 0.0182, 0.6017, 0.9208], ["O", 0.6408, 0.5867, 0.8569], ["N", 0.5624, 0.1361, 0.4984], ["O", 0.3971, 0.5013, 0.6434], ["O", 0.2923, 0.2049, 0.5132], ["Ti", 0.8062, 0.855, 0.6642], ["O", 0.887, 0.6031, 0.6301], ["O", 0.6776, 0.3143, 0.9124], ["O", 0.0103, 0.5164, 0.5532], ["O", 0.2392, 0.474, 0.7685], ["O", 0.3893, 0.8476, 0.9771], ["Ti", 0.1453, 0.5466, 0.7255], ["O", 0.0776, 0.7009, 0.731], ["O", 0.7766, 0.5412, 0.5651], ["O", 0.1284, 0.068, 0.478], ["N", 0.4073, 0.3703, 0.7179], ["Ti", 0.6458, 0.6251, 0.5421], ["N", 0.4666, 0.1977, 0.8812], ["O", 0.9162, 0.3727, 0.6875], ["O", 0.3752, 0.9536, 0.5067], ["O", 0.5111, 0.6593, 0.7165], ["O", 0.7403, 0.8996, 0.6095], ["Ti", 0.2222, 0.1097, 0.671], ["Hf", 0.0334, 0.1489, 0.5982], ["Hf", 0.7584, 0.2034, 0.8053], ["O", 0.3923, 0.6771, 0.8017], ["O", 0.0451, 0.9839, 0.5607], ["Hf", 0.5696, 0.307, 0.734], ["O", 0.2568, 0.7505, 0.5139], ["N", 0.783, 0.2806, 0.5388], ["O", 0.2844, 0.6381, 0.7125], ["Ti", 0.8376, 0.4514, 0.7262], ["Ti", 0.43, 0.5112, 0.5818], ["N", 0.3212, 0.6254, 0.5711], ["Ti", 0.0078, 0.7005, 0.6704], ["Ti", 0.3412, 0.2011, 0.9209], ["O", 0.3409, 0.858, 0.882], ["O", 0.9462, 0.7673, 0.9538], ["O", 0.5476, 0.8577, 0.8418], ["O", 0.7489, 0.3295, 0.7509], ["Ti", 0.6695, 0.6838, 0.7159], ["O", 0.4238, 0.7741, 0.6266], ["O", 0.9082, 0.9081, 0.4904], ["O", 0.5463, 0.7684, 0.9302], ["O", 0.5193, 0.5194, 0.5237], ["Ti", 0.0733, 0.27, 0.9059], ["Hf", 0.3832, 0.8014, 0.5579], ["O", 0.6908, 0.0725, 0.764], ["O", 0.085, 0.2148, 0.9603], ["Ti", 0.2388, 0.3143, 0.5552], ["Hf", 0.2256, 0.0379, 0.5323], ["Ti", 0.8933, 0.8271, 0.835], ["O", 0.608, 0.1537, 0.9721], ["O", 0.1775, 0.3875, 0.6115], ["Hf", 0.6921, 0.6661, 0.911], ["N", 0.6796, 0.7291, 0.6573], ["O", 0.0594, 0.2599, 0.5407], ["Hf", 0.8364, 0.3768, 0.9027], ["Hf", 0.5557, 0.9736, 0.7358], ["O", 0.2167, 0.2298, 0.8848], ["O", 0.825, 0.7496, 0.5426], ["O", 0.7741, 0.3794, 0.8343], ["O", 0.8581, 0.0096, 0.9491], ["Ti", 0.8356, 0.9862, 0.7596], ["O", 0.541, 0.1517, 0.7039], ["O", 0.073, 0.5504, 0.6685], ["O", 0.3239, 0.2568, 0.7986], ["N", 0.1078, 0.6055, 0.9759], ["O", 0.9197, 0.4093, 0.4824], ["Ti", 0.772, 0.2428, 0.5952], ["O", 0.6722, 0.8384, 0.7403], ["O", 0.7725, 0.8142, 0.8867], ["O", 0.7191, 0.9835, 0.5301], ["O", 0.3527, 0.0486, 0.9394], ["O", 0.1837, 0.3894, 0.6955], ["N", 0.871, 0.7234, 0.7045], ["O", 0.5829, 0.5674, 0.5999], ["Ti", 0.3157, 0.3743, 0.6496], ["Ti", 0.1152, 0.8745, 0.6109], ["O", 0.3813, 0.3518, 0.5848], ["Ti", 0.4467, 0.8991, 0.9243], ["O", 0.0003, 0.9042, 0.8706], ["Hf", 0.4051, 0.562, 0.7554], ["Ti", 0.9333, 0.6839, 0.7606], ["Ti", 0.5864, 0.8299, 0.6237], ["O", 0.6417, 0.622, 0.9742], ["O", 0.0986, 0.0114, 0.6422], ["Ti", 0.1712, 0.8479, 0.8757], ["Ti", 0.6864, 0.5052, 0.8108], ["Hf", 0.8624, 0.9287, 0.5581], ["O", 0.8981, 0.1179, 0.7838], ["O", 0.9139, 0.6752, 0.8246], ["O", 0.9793, 0.5158, 0.7517], ["N", 0.8336, 0.5552, 0.923], ["O", 0.4059, 0.8654, 0.7425], ["O", 0.6191, 0.1588, 0.6018], ["Ti", 0.5961, 0.0653, 0.5503], ["O", 0.4483, 0.0275, 0.7966], ["Ti", 0.0471, 0.3757, 0.6511]]}, "definitions": "The barrier for holes is the channel's valence edge less the insulator's, and that for electrons is the insulator's conduction edge less the channel's. By our own rule, the glass's valence edge passes over one filled level for every 20 anions, which in oxides usually puts it 0.2 to 0.7 eV under the highest, and with nitrogen can put it further. Its conduction edge passes over up to as many empty levels that are spread over fewer than ten atoms.", "run_times": ["r²SCAN and HSE06 on the channel's crystal in our DFT code (8 atoms): 85 s on 16 vCPUs (Intel Xeon).", "melt, quench and vibrations of the glass with PET-MAD, 6 runs (105 atoms): 2,094 to 2,647 s each on 4 vCPUs (AMD EPYC).", "r²SCAN relaxation of the glass in our DFT code, 6 runs (105 atoms): 173 to 1,359 s each on 16 vCPUs (AMD EPYC, Intel Xeon).", "levels of the glass in our DFT code, once with HSE06 and twice with dielectric-dependent PBE0, 6 runs (105 atoms): 289 to 811 s each on 16 vCPUs (AMD EPYC, Intel Xeon).", "melt and quench of the insulator on the channel with PET-MAD, 10 runs (233 atoms): 1,089 to 1,307 s each on 16 vCPUs (AMD EPYC).", "r²SCAN relaxation of the stack in our DFT code, 10 runs (233 atoms): 223 to 897 s each on 16 vCPUs (AMD EPYC, Intel Xeon)."]}